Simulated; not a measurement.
{"formula": "Sr2BN2F", "space_group": "Pnma", "property": "orbital make-up of the electronic states", "method": {"name": "r²SCAN, with Löwdin's projections of the states", "program": "our DFT code", "known_error": "In our tests on 61 crystals, our DFT code and VASP agreed within 0.05 eV on a centre and 1 point on a share nine times in ten, but another choice of orbitals often changes a share by 10 to 60% of itself, and typically moves a centre by 0.1 eV, or by 0.3 for an early metal's d and 0.7 for a metal's p."}, "notes": ["Our DFT code projects the states on free atoms' orbitals, made orthogonal by Löwdin's method, and our own script averages over energy, so counts and shares are approximate.", "A shell's centre is the mean energy of the middle 80% of its filled states, over all its element's atoms, and its marks are the means around their 10% and 90% points. Its count includes its share of the bonds, so a formally empty shell has one too.", "What a shell has below the lowest energy that is counted, as in the 2s bands of N, O and F, is left out, so its count can be short.", "Energies are from the valence-band top, and states are counted down to −12 eV. A shell may have gaps between its marks, so its centre is a mean and needn't be a level. Weight in a distant band can pull a mark far out, and the centre too.", "The shares of the highest filled and the lowest empty state are means over any states that are degenerate with them. Those within 0.3 eV can differ, since a flatter band nearby can outweigh that state.", "The empty d shell of Sr is projected on for the shares, and not for the counts.", "The d shell of Sr is wide enough to take in part of the neighbours' states, so its weight in the filled states can be too high.", "The remaining notes are on the crystal's structure and ground state.", "The gap in r²SCAN is typically 20 to 30% too narrow, by our tests."], "caution": "Some of these results are doubtful; see the notes after them.", "values": {"filled_shells": {"B 2p": {"electrons_per_atom": 1.6, "centre_eV": -2.91, "lower_mark_eV": -3.5, "upper_mark_eV": -2.6}, "N 2p": {"electrons_per_atom": 4.4, "centre_eV": -2.12, "lower_mark_eV": -3.9, "upper_mark_eV": -0.5}, "F 2p": {"electrons_per_atom": 5.8, "centre_eV": -5.1, "lower_mark_eV": -5.4, "upper_mark_eV": -4.7}}, "shares_within_0.3_eV_of_the_valence_band_top_percent": {"N 2p": 90, "Sr 4d": 6, "the rest": 3}, "shares_within_0.3_eV_of_the_conduction_band_bottom_percent": {"Sr 4d": 10, "N 2p": 3, "B 2p": 1, "F 2p": 1, "the rest": 86}, "shares_of_the_highest_filled_state_percent": {"N 2p": 94, "Sr 4d": 3, "the rest": 2}, "shares_of_the_lowest_empty_state_percent": {"Sr 4d": 8, "N 2p": 2, "B 2p": 1, "the rest": 89}}, "structure": {"cell": {"a": 9.866, "b": 3.907, "c": 10.196}, "sites": [["Sr", "4c", 0.0262, 0.25, 0.1617], ["Sr", "4c", 0.1767, 0.25, 0.52], ["B", "4c", 0.2288, 0.25, 0.8276], ["N", "4c", 0.1471, 0.25, 0.9337], ["N", "4c", 0.3172, 0.25, 0.7293], ["F", "4c", 0.4537, 0.25, 0.1005]], "relaxed_in": "r²SCAN", "starting_structure": "a measured one from the Crystallography Open Database"}, "ground_state": {"method": "r²SCAN", "program": "our DFT code", "energy_above_hull_meV_per_atom": 0, "magnetic_order": "none"}, "notes_on_the_results": {"notes": ["The rest of the states lies in shells that aren't named, such as most elements' outer s, or in no orbital, as between the atoms. At the conduction-band bottom it is so large that the named shells are a poor description. Most metals' empty p shells aren't projected on, so their neighbours' counts and shares take in part of that weight."]}, "run_times": {"this_property": ["Our DFT code, r²SCAN single point with density of states, 2 runs (24 atoms, 63 k-points, 504-point k-mesh for the density of states): 45 to 58 s each on 16 vCPUs.", "Of these, the runs added for the analysis of the shells used 12 vCPU-minutes.", "Of these, the runs added for the analysis of the band edges used 15 vCPU-minutes."]}}